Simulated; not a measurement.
{"formula": "BiPtTe", "space_group": "P2_13", "property": "electron–phonon coupling and superconductivity", "method": {"name": "Harmonic phonons and their coupling to the electrons by linear response in PBEsol, with spin–orbit coupling, and then the isotropic Eliashberg equations, with an assumed μ* of 0.13, the conventional value (arXiv:cond-mat/9604124), which we take at the phonons' root mean square energy", "program": "dft", "known_error": "In our tests on 11 heavy superconductors it gave 0.4 to 3.4 times the measured transition temperatures, and typically 0.8 times."}, "notes": ["The mesh of phonons stands for a supercell 12 Å wide. The electrons' smearing of 0.4 eV, with which the phonons were calculated, can hide a weak charge-density wave. For the sums over the Fermi surface, the phonons and their coupling were interpolated onto a much denser mesh.", "Our own script gets the gap at 0 K, which is Δ and not 2Δ, from the isotropic transition by Mitrović's fit, the coherence length from that gap, and the penetration depth from λ and the plasma energy, as means over directions for a crystal without defects.", "It's in PBEsol since we don't run r²SCAN's linear response with spin–orbit coupling."], "caution": "Some of these results are doubtful; see the notes after them.", "values": {"electron_phonon_coupling_lambda": 0.59, "lambda_by_the_element_that_moves": {"Bi": 0.23, "Pt": 0.2, "Te": 0.16}, "three_lowest_branches_share_of_lambda_percent": 23, "most_strongly_coupled_share_of_the_zone_that_gives_half_of_lambda_percent": 45, "superconducting_temperature_K": 1.3, "superconducting_temperature_at_other_mu_star_K": {"0.10": 1.9, "0.16": 0.8}, "superconducting_temperature_anisotropic_K": 1.6, "superconducting_temperature_by_mcmillans_formula_K": 1.4, "superconducting_temperature_by_allen_and_dynes_formula_K": 1.5, "superconducting_gap_meV": 0.2, "gap_spread_percent": 65, "london_penetration_depth_nm": 68, "coherence_length_nm": 340, "sommerfeld_coefficient_with_phonon_enhancement_mJ_per_K2_per_mol_of_formula_units": 5.7, "states_of_both_spins_at_fermi_level_per_eV_per_atom": 0.51, "plasma_energy_eV": 3.7, "root_mean_square_fermi_speed_1e6_m_per_s": 0.5, "coupling_weighted_logarithmic_mean_phonon_energy_meV": 8.0, "coupling_weighted_root_mean_square_phonon_energy_meV": 10, "lambda_times_mean_square_phonon_energy_meV2": 62, "phonon_energy_below_which_half_of_lambda_lies_meV": 7.4, "highest_phonon_energy_meV": 19}, "measured": ["Measured on PtBiTe (pyrite type): superconducting temperature 1.15 K.", "Measured on PtBiTe (C2, Pa-3): superconducting temperature 1.15 K."], "structure": {"cell": {"a": 6.69}, "sites": [["Bi", "4a", 0.3688, 0.3688, 0.3688], ["Pt", "4a", 0.0043, 0.0043, 0.0043], ["Te", "4a", 0.6268, 0.6268, 0.6268]], "relaxed_in": "r²SCAN+rVV10", "starting_structure": "a calculated one from the Materials Project"}, "ground_state": {"method": "r²SCAN+rVV10", "program": "dft", "energy_above_hull_meV_per_atom": 0, "magnetic_order": "none"}, "notes_on_the_results": {"notes": ["The values aren't for the structure given, but for the one to which it relaxes again in PBEsol without dispersion forces or spin–orbit coupling, where its volume is 1.2% smaller.", "The anisotropic transition temperature is from equations that let the gap vary over the Fermi surface, and follow the density of states away from the Fermi level. At a quarter of that temperature, the middle 90% of the states at the Fermi level have gaps of 0.13 to 0.27 meV, a spread of 65% of their mean.", "With an eighth of the points on the mesh for the Fermi surface, λ comes out 3% lower, and the transition 0.1 K lower. The full mesh's density of states is within 3% of the converged one. The phonons' own mesh wasn't refined. At q = (0.5, 0, 0) and q = (0.5, 0.5, 0.5) in the reciprocal axes of the cell that is given, where a distortion would double the primitive cell, the phonons are merely interpolated, so an instability there could be missed.", "The remaining notes are on the crystal's structure and ground state.", "An estimate puts this formula's other structure higher. It rests on a stored DFT result in the DFT code's r²SCAN, shifted by a fit to the scale of the DFT code's r²SCAN+rVV10. Only the shift depends on a structure that a learned potential relaxed."]}, "run_times": {"this_property": ["PBEsol single point, 2 runs (12 atoms): 6 s (32 k-points) and 12 s (432 k-points) on 4 vCPUs (Intel Xeon 6975P-C).", "PBEsol relaxation (12 atoms, 128 k-points, 5 steps): 22 s on 4 vCPUs (Intel Xeon Platinum 8488C).", "PBEsol+SOC DFPT electron–phonon coupling with its ground state, Boltzmann resistivity and Eliashberg equations (12 atoms, 108 k-points, 4-point q-mesh, 2,048-point fine k- and q-mesh): 99 min on 60 vCPUs (Intel Xeon).", "Together these used 99 vCPU-hours."]}}